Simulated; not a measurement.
{"formula": "Sn3GeO8", "space_group": "Immm", "property": "vacancy", "of": {"defect": "Sn vacancy", "site": ["Sn", "2a", 0, 0, 0], "charge": 0}, "method": {"name": "r²SCAN supercell, relaxed in a fixed cell", "program": "dft", "known_error": "In 25 pure metals the vacancy's energy was 0.3 eV from the measured one on average and up to 1.1 eV off, and five vacancies other than O's in compounds with a gap were 0.2 to 1.1 eV too low; no alloy or metallic compound was checked, and of magnetic compounds only two oxides, whose O vacancies were 0.3 and 0.9 eV too high."}, "notes": ["Those differ slightly, which adds to the error of any difference between the runs, and can by itself fail a check.", "It is in a supercell of 96 atoms that repeats every 11.2 Å.", "In the compound the chemical potential of Sn is at most its element's, and wherever it is lower, the vacancy costs less by as much.", "Only the neutral defect was calculated, though in a crystal with a gap a charged one may cost less.", "An element's sites are numbered in the order in which the structure lists them.", "The values leave out spin–orbit coupling.", "The remaining notes are on the crystal's structure and ground state.", "The gap of an oxide of Zn, Cd, In or tetravalent Sn in r²SCAN is often half the real one."], "structure": {"cell": {"a": 6.239, "b": 6.609, "c": 6.627}, "sites": [["Sn", "2a", 0, 0, 0], ["Sn", "4f", 0.2494, 0.5, 0], ["Ge", "2b", 0, 0.5, 0.5], ["O", "4g", 0, 0.3028, 0], ["O", "4h", 0, 0.2028, 0.5], ["O", "8m", 0.2675, 0, 0.1874]], "relaxed_in": "r²SCAN", "starting_structure": "an ordered model of a disordered alloy, made by putting other elements into a structure from the Materials Project or the Crystallography Open Database and relaxing it with the learned potential PET-OMat"}, "values": {"formation_energy_with_its_atom_put_in_its_element_eV": 11.6, "element_as": "grey Sn (space group Fd-3m)", "change_of_net_moment_muB": 0.0}, "ground_state": {"method": "r²SCAN", "program": "dft", "energy_above_hull_meV_per_atom": 35, "magnetic_order": "none"}, "notes_on_the_results": {"notes": ["Of the sites that DFT relaxed, the cheapest is Sn1. With no atom moved, it would take 14.48 eV in a run without spin, and perhaps far less with spin. In the unrelaxed cell, electrons or holes crowd the bands, for which our own rough estimate has taken 0.12 eV off. Without such corrections, relaxing gains 3.01 eV.", "Relaxing moves the nearest atoms: 6 O by between 1.21 Å inwards and 0.12 Å outwards. That counts only the distance from the site, and the whole move is up to 2.07 Å. The distances that shorten by 0.4 Å or more, to under 3.6 Å, are 1 O–O from 3.34 to 1.38 Å, 1 O–O from 2.89 to 1.53 Å, 1 O–Sn from 3.84 to 3.03 Å, 1 O–Sn from 4.78 to 3.20 Å, 1 Ge–O from 4.95 to 3.00 Å, 1 O–O from 2.89 to 2.41 Å and 3 more, which may include new bonds.", "The crystal's gap in r²SCAN is 1.77 eV, and the vacancy leaves 4.0 electrons in it, about 0.6 eV above the valence band. Further filled levels lie up to about 0.1 eV above the valence band.", "A learned potential (PET-OMat) gave DFT its first guesses. It also pushed the atoms around this vacancy to look for other minima, and found three low ones. One of those led DFT to the form that counts. Such a search can miss a still lower one. 11 further starting structures for DFT had a new bond or two between the vacancy's anions. Those gave no clearly lower form. Also relaxed: Sn2 from a pushed guess, 0.32 eV higher (its largest move is O's 1.70 Å, its shortest new contact is O–O at 1.45 Å and its highest filled level lies about 0.6 eV above the valence band); Sn1 from a starting structure with bonded anions, 0.38 eV higher (its largest move is O's 1.07 Å, its shortest new contact is O–O at 1.20 Å and its highest filled level lies about 0.5 eV above the valence band); Sn2 from another pushed guess, 0.46 eV higher (its largest move is O's 1.74 Å, its shortest new contact is O–O at 1.38 Å and its highest filled level lies about 0.4 eV above the valence band); Sn2 from another pushed guess, 0.54 eV higher; Sn1 from another pushed guess, 0.70 eV higher; Sn1 from another pushed guess, 0.95 eV higher; Sn2 from its first guess, 1.23 eV higher; Sn2 from a starting structure with bonded anions, 1.28 eV higher; Sn1 from its first guess, 1.34 eV higher; Sn1 from a starting structure with bonded anions, 1.49 eV higher; Sn2 from a starting structure with bonded anions, 1.68 eV higher; Sn1 from a starting structure with bonded anions, 2.22 eV higher; and 1 more."]}, "run_times": {"this_property": ["The learned potential PET-OMat, relaxations of a supercell with a vacancy (95 atoms, 2 defect positions): 2.3 min on 16 vCPUs (AMD EPYC).", "r²SCAN relaxation in a fixed cell, 30 runs (4 k-points): from 26 s (95 atoms, 5 steps) to 2.9 min (95 atoms, spin-polarised, 14 steps) on 16 vCPUs (AMD EPYC), summing to 36 min.", "r²SCAN single point, 45 runs (95 atoms): from 29 s to 67 s (both of those: 4 k-points, spin-polarised) on 16 vCPUs (AMD EPYC), summing to 31 min.", "r²SCAN single point, 4 runs: from 6 s (12 atoms, 32 k-points) to 86 s (95 atoms, 4 k-points) on 4 vCPUs (AMD EPYC), summing to 2.7 min.", "r²SCAN single point, 9 runs (95 atoms, 4 k-points, spin-polarised): 2.0 to 7.4 min each on 16 vCPUs (AMD EPYC), summing to 33 min.", "Together these used 28 vCPU-hours.", "Its runs, timed or not, include those on the perfect crystal, but not any shared ones behind its element's energy."]}}